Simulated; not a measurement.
{"formula": "V4AuInC2", "space_group": "P-6m2", "property": "relaxed structure and formation energy", "method": {"name": "r²SCAN", "program": "dft", "known_error": "On alloys and other crystals with few anions or none in our tests, it missed measured formation enthalpies by 0.05 eV per atom and volumes by 1.5% on average. Its competing phases and elements may have used any of our builds. Put on one zero, their energies agreed within 0.13 meV per atom in nine of ten, but about one magnetic run in fifty ended in another state."}, "notes": ["A learned potential took the relaxation's first steps, and DFT finished it. No distortion of lower symmetry was looked for, except any that an order of spins or orbitals brings, so the crystal may be unstable against one.", "The values with spin–orbit coupling rest on a further run, with no atom moved. All the others leave it out.", "The hull is built from a list of measured and predicted phases of these elements, in the same method. Most of those were relaxed by a learned potential and then loosely by DFT, which in a few left the potential's cell as it was.", "In our tests the cohesive energies of 22 transition metals missed by 0.4 eV per atom on average, and a compound carries its elements' errors in proportion.", "The states at the Fermi level are averaged over about 0.1 eV.", "A label such as V1 counts that element's sites, in the structure's order.", "Our list of phases has no other structure of this formula, so none was compared."], "values": {"formation_energy_eV_per_atom": -0.442, "energy_above_hull_meV_per_atom": 57, "cohesive_energy_eV_per_atom": 5.41, "band_gap_eV": 0.0, "states_at_fermi_level_per_eV_per_atom": 0.57, "unenhanced_sommerfeld_coefficient_mJ_per_K2_per_mol_of_atoms": 1.35, "density_g_per_cm3": 8.77, "volume_Å3_per_atom": 12.77, "magnetic_order": "none", "formation_energy_with_spin_orbit_eV_per_atom": -0.451, "band_gap_with_spin_orbit_eV": 0.0, "states_at_fermi_level_with_spin_orbit_per_eV_per_atom": 0.55, "dimensions_of_bonding": 3, "is_polar": false, "nearest_neighbours_Å": {"V–C": 2.01, "V–Au": 2.81, "V–In": 2.91}, "neighbours": {"V1": "3 C at 2.02 Å, 9 V (3 at 2.73 and 6 at 2.97 Å) and 3 In at 2.91 Å", "V2": "3 C at 2.01 Å, 9 V (3 at 2.73 and 6 at 2.97 Å) and 3 Au at 2.81 Å", "Au": "6 V at 2.81 Å and 6 Au at 2.97 Å [anticuboctahedron]", "In": "6 V at 2.91 Å and 6 In at 2.97 Å [anticuboctahedron]", "C": "6 V (3 at 2.01 and 3 at 2.02 Å) [CV₆ octahedron, angles 85 to 95°]"}, "lowest_mixture_of_other_formulas": [{"formula": "V2C", "space_group": "Pnma", "share_of_atoms": 0.75, "formation_energy_eV_per_atom": -0.572, "structure_is_by_analogy": true}, {"formula": "AuIn", "space_group": "Cmcm", "share_of_atoms": 0.25, "formation_energy_eV_per_atom": -0.28, "structure_is_from": "our own calculations"}], "energy_above_that_mixture_meV_per_atom": 57}, "structure": {"cell": {"a": 2.971, "c": 13.369}, "sites": [["V", "2g", 0, 0, 0.3245], ["V", "2h", "1/3", "2/3", 0.166], ["Au", "1a", 0, 0, 0], ["In", "1d", "1/3", "2/3", 0.5], ["C", "2i", "2/3", "1/3", 0.2448]], "relaxed_in": "r²SCAN", "before_relaxation": {"source": "a calculated one from the Open Quantum Materials Database", "space_group": "P-6m2", "cell": {"a": 2.984, "c": 13.452}, "sites": [["V", "2g", 0, 0, 0.3248], ["V", "2h", "1/3", "2/3", 0.1668], ["Au", "1a", 0, 0, 0], ["In", "1d", "1/3", "2/3", 0.5], ["C", "2i", "2/3", "1/3", 0.2454]]}}, "notes_on_the_results": {"notes": ["Through its 3 C, each V shares edges with 3 V, and corners with 9 V (V–C–V 95 to 180°). That count leaves out Au and In.", "The formation energy is relative to bcc V, fcc Au, tetragonal In and graphite.", "The V₂C in the mixture lies 9 meV per atom below a measured form, which is in space group Pbcn (COD 1533881).", "No lower state came from starting with parallel or opposed spins."]}, "run_times": {"relaxation_and_ground_state": ["The learned potential PET-OMat, first guess at the structure, which DFT may not use (8 atoms): 10 s on 4 vCPUs (AMD EPYC).", "r²SCAN single point, 10 runs (8 atoms): from 11 s (432 k-points, light settings) to 27 s (1,156 k-points) on 4 vCPUs (Intel Xeon), summing to 3.4 min.", "r²SCAN single point, 2 runs (16 atoms, spin-polarised, light settings): 20 s (216 k-points) and 55 s (288 k-points) on 16 vCPUs (Intel Xeon).", "r²SCAN relaxation (8 atoms, 441 k-points, 5 steps): 35 s on 4 vCPUs (Intel Xeon).", "r²SCAN single point with band energies (8 atoms, 507 k-points, bands at 174 k-points): 37 s on 4 vCPUs (Intel Xeon).", "r²SCAN single point with density of states (8 atoms, 300 k-points, 2,400-point k-mesh for the density of states): 32 s on 4 vCPUs (Intel Xeon).", "r²SCAN+SOC single point with density of states (8 atoms, 300 k-points, 2,400-point k-mesh for the density of states): 24 s on 16 vCPUs (Intel Xeon).", "Together these used 48 vCPU-minutes."]}}